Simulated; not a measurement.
{"series": "Crystals in P6/mmm with 2 Hg and 1 X in the primitive cell: Hall coefficients", "what_changes": "the element X, and at times its site or the structure's type", "about": "These values are gathered from the members' own records, and the series may have further members that aren't given here. A pair of members is compared in the methods that have both. The methods disagree on it if two put it in opposite orders, each by more than any stated margin, and it's otherwise too close to tell if one is within that margin. Signs are counted likewise. A percentage is null where the mean size is within the margin. Agreement between methods doesn't show that they're right.", "quantities": [{"quantity": "the mean weak-field Hall coefficient at 295 K, for equal mean free paths, in 1e-10 m³/C", "methods_and_checks": ["Plane-wave PAW DFT, on perfect crystals at zero pressure, some of which may really be disordered, or stable only at another pressure or temperature. The main method is r²SCAN. Every method takes the main one's 0 K lattice. The transport is semiclassical, and the scattering isn't calculated: all states are assumed to have equal paths. The mean is a third of the Hall tensor's trace, and is negative for electrons. Our Hall coefficients missed their lab check, which was fixed beforehand for equal paths. In 15 nonmagnetic compounds at room temperature, two of them silicides and none an aluminide, the main method's differed from the measured ones by a median 59%, with one sign wrong, and 5 of 14 elements' signs were wrong too. For equal times the compounds' differed by 57%, with no sign wrong. With the phonons' own scattering they differed by 39%, with no sign wrong, in the 14 that gave a value. Most of the measurements are of films or were read off figures, and three doubtful ones were left out. Other studies of three of our worst misses, which we looked for only afterwards, differ from those used by up to tenfold and lie nearer to ours, so these figures may overstate our errors up to twofold."], "members": [{"member": "NaHg2 (P6/mmm)", "note": "Its lattice has imaginary harmonic phonons at 295 K in RPBE, of up to 1.8i meV. Whether the real crystal keeps this structure wasn't calculated. In RPBE the program warned that its phonons hadn't converged with their meshes. For a field along at least one axis, the Hall coefficient's sign depends on the scattering. In r²SCAN its bands' parts of the mean Hall coefficient for equal paths nearly cancel, so unequal scattering could change even its sign.", "r²SCAN": -0.345, "PBEsol": -0.229, "LAK": -0.71, "HSE06": 0.01, "r²SCAN with spin–orbit coupling": 0.504}, {"member": "CaHg2 (P6/mmm)", "r²SCAN": 3.08, "PBEsol": 2.5, "LAK": 3.45, "HSE06": 2.96, "r²SCAN with spin–orbit coupling": 3.49}, {"member": "SrHg2 (P6/mmm)", "note": "Its lattice has imaginary harmonic phonons at 295 K in r²SCAN and PBEsol, of up to 2.2i meV. Whether the real crystal keeps this structure wasn't calculated. In r²SCAN and PBEsol the program warned that its phonons hadn't converged with their meshes. For a field along at least one axis, the Hall coefficient's sign depends on the scattering.", "r²SCAN": 2.22, "PBEsol": 0.77, "LAK": 2.24, "HSE06": 2.65, "r²SCAN with spin–orbit coupling": 3.02}], "agreement": {"margin": 0.05, "all methods": {"on_each_member's_sign": {"agree": 2, "disagree": 1}, "on_each_pair's_order": {"agree": 3, "disagree": 0}}, "PBEsol against r²SCAN": {"on_each_member's_sign": {"agree": 3, "disagree": 0}, "on_each_pair's_order": {"agree": 3, "disagree": 0}, "mean_difference": -0.638, "mean_absolute_difference_as_percent_of_the_mean_size": 38.0, "mean_absolute_difference_in_changes_between_members_as_percent_of_their_mean_size": 45.7}, "LAK against r²SCAN": {"on_each_member's_sign": {"agree": 3, "disagree": 0}, "on_each_pair's_order": {"agree": 3, "disagree": 0}, "mean_difference": 0.00833, "mean_absolute_difference_as_percent_of_the_mean_size": 13.4, "mean_absolute_difference_in_changes_between_members_as_percent_of_their_mean_size": 21.5}, "HSE06 against r²SCAN": {"on_each_member's_sign": {"agree": 2, "disagree": 0, "too_close_to_tell": 1}, "on_each_pair's_order": {"agree": 3, "disagree": 0}, "mean_difference": 0.222, "mean_absolute_difference_as_percent_of_the_mean_size": 16.0, "mean_absolute_difference_in_changes_between_members_as_percent_of_their_mean_size": 16.1}, "r²SCAN with spin–orbit coupling against r²SCAN": {"on_each_member's_sign": {"agree": 2, "disagree": 1}, "on_each_pair's_order": {"agree": 3, "disagree": 0}, "mean_difference": 0.686, "mean_absolute_difference_as_percent_of_the_mean_size": 36.5, "mean_absolute_difference_in_changes_between_members_as_percent_of_their_mean_size": 12.8}}}, {"quantity": "the mean weak-field Hall coefficient at 295 K, for equal relaxation times, in 1e-10 m³/C", "methods_and_checks": ["Plane-wave PAW DFT, on perfect crystals at zero pressure, some of which may really be disordered, or stable only at another pressure or temperature. The main method is r²SCAN. Every method takes the main one's 0 K lattice. The transport is semiclassical, and the scattering isn't calculated: all states are assumed to have equal times. The mean is a third of the Hall tensor's trace, and is negative for electrons. Our Hall coefficients missed their lab check, which was fixed beforehand for equal paths. In 15 nonmagnetic compounds at room temperature, two of them silicides and none an aluminide, the main method's differed from the measured ones by a median 59%, with one sign wrong, and 5 of 14 elements' signs were wrong too. For equal times the compounds' differed by 57%, with no sign wrong. With the phonons' own scattering they differed by 39%, with no sign wrong, in the 14 that gave a value. Most of the measurements are of films or were read off figures, and three doubtful ones were left out. Other studies of three of our worst misses, which we looked for only afterwards, differ from those used by up to tenfold and lie nearer to ours, so these figures may overstate our errors up to twofold."], "members": [{"member": "NaHg2 (P6/mmm)", "note": "Its lattice has imaginary harmonic phonons at 295 K in RPBE, of up to 1.8i meV. Whether the real crystal keeps this structure wasn't calculated. In RPBE the program warned that its phonons hadn't converged with their meshes. For a field along at least one axis, the Hall coefficient's sign depends on the scattering. In r²SCAN its bands' parts of the mean Hall coefficient for equal paths nearly cancel, so unequal scattering could change even its sign.", "r²SCAN": -0.475, "PBEsol": -0.515, "LAK": -0.936, "HSE06": -0.205, "r²SCAN with spin–orbit coupling": -0.149}, {"member": "CaHg2 (P6/mmm)", "r²SCAN": 5.74, "PBEsol": 5.54, "LAK": 5.87, "HSE06": 4.76, "r²SCAN with spin–orbit coupling": 5.53}, {"member": "SrHg2 (P6/mmm)", "note": "Its lattice has imaginary harmonic phonons at 295 K in r²SCAN and PBEsol, of up to 2.2i meV. Whether the real crystal keeps this structure wasn't calculated. In r²SCAN and PBEsol the program warned that its phonons hadn't converged with their meshes. For a field along at least one axis, the Hall coefficient's sign depends on the scattering.", "r²SCAN": 6.28, "PBEsol": 4.79, "LAK": 5.27, "HSE06": 6.11, "r²SCAN with spin–orbit coupling": 6.38}], "agreement": {"margin": 0.05, "all methods": {"on_each_member's_sign": {"agree": 3, "disagree": 0}, "on_each_pair's_order": {"agree": 2, "disagree": 1}}, "PBEsol against r²SCAN": {"on_each_member's_sign": {"agree": 3, "disagree": 0}, "on_each_pair's_order": {"agree": 2, "disagree": 1}, "mean_difference": -0.577, "mean_absolute_difference_as_percent_of_the_mean_size": 13.8, "mean_absolute_difference_in_changes_between_members_as_percent_of_their_mean_size": 21.5}, "LAK against r²SCAN": {"on_each_member's_sign": {"agree": 3, "disagree": 0}, "on_each_pair's_order": {"agree": 2, "disagree": 1}, "mean_difference": -0.447, "mean_absolute_difference_as_percent_of_the_mean_size": 12.8, "mean_absolute_difference_in_changes_between_members_as_percent_of_their_mean_size": 16.9}, "HSE06 against r²SCAN": {"on_each_member's_sign": {"agree": 3, "disagree": 0}, "on_each_pair's_order": {"agree": 3, "disagree": 0}, "mean_difference": -0.293, "mean_absolute_difference_as_percent_of_the_mean_size": 11.4, "mean_absolute_difference_in_changes_between_members_as_percent_of_their_mean_size": 18.5}, "r²SCAN with spin–orbit coupling against r²SCAN": {"on_each_member's_sign": {"agree": 3, "disagree": 0}, "on_each_pair's_order": {"agree": 3, "disagree": 0}, "mean_difference": 0.072, "mean_absolute_difference_as_percent_of_the_mean_size": 5.1, "mean_absolute_difference_in_changes_between_members_as_percent_of_their_mean_size": 7.9}}}, {"quantity": "the mean weak-field Hall coefficient at 295 K, for the phonons' own scattering, in 1e-10 m³/C", "methods_and_checks": ["Plane-wave PAW DFT, on perfect crystals at zero pressure, some of which may really be disordered, or stable only at another pressure or temperature. The main method is r²SCAN. The linearised Boltzmann equation was solved at 295 K, at each functional's own 0 K lattice and without spin–orbit coupling, with harmonic phonons and their couplings from density-functional perturbation theory. It leaves out thermal expansion, anharmonicity, defects and all other scattering. The mean is a third of the Hall tensor's trace, and is negative for electrons. Our Hall coefficients missed their lab check, which was fixed beforehand for equal paths. In 15 nonmagnetic compounds at room temperature, two of them silicides and none an aluminide, the main method's differed from the measured ones by a median 59%, with one sign wrong, and 5 of 14 elements' signs were wrong too. For equal times the compounds' differed by 57%, with no sign wrong. With the phonons' own scattering they differed by 39%, with no sign wrong, in the 14 that gave a value. Most of the measurements are of films or were read off figures, and three doubtful ones were left out. Other studies of three of our worst misses, which we looked for only afterwards, differ from those used by up to tenfold and lie nearer to ours, so these figures may overstate our errors up to twofold."], "members": [{"member": "NaHg2 (P6/mmm)", "note": "Its lattice has imaginary harmonic phonons at 295 K in RPBE, of up to 1.8i meV. Whether the real crystal keeps this structure wasn't calculated. In RPBE the program warned that its phonons hadn't converged with their meshes. In PBEsol the program warned that its phonons hadn't converged with their meshes. There's no value in RPBE.", "r²SCAN": -2.19, "PBEsol": -1.7}, {"member": "CaHg2 (P6/mmm)", "r²SCAN": 2.4, "PBEsol": 2.79, "RPBE": 1.06}, {"member": "SrHg2 (P6/mmm)", "note": "Its lattice has imaginary harmonic phonons at 295 K in r²SCAN and PBEsol, of up to 2.2i meV. Whether the real crystal keeps this structure wasn't calculated. In r²SCAN and PBEsol the program warned that its phonons hadn't converged with their meshes. There's no value in r²SCAN and PBEsol.", "RPBE": 0.253}], "agreement": {"margin": 0.05, "all methods": {"on_each_member's_sign": {"agree": 2, "disagree": 0}, "on_each_pair's_order": {"agree": 1, "disagree": 0}}, "PBEsol against r²SCAN": {"on_each_member's_sign": {"agree": 2, "disagree": 0}, "on_each_pair's_order": {"agree": 1, "disagree": 0}, "mean_difference": 0.44, "mean_absolute_difference_as_percent_of_the_mean_size": 19.2, "mean_absolute_difference_in_changes_between_members_as_percent_of_their_mean_size": 2.2}}}, {"quantity": "the transverse magnetoresistance at 295 K, in 10 T and for a path of 10 nm, in %", "methods_and_checks": ["Plane-wave PAW DFT, on perfect crystals at zero pressure, some of which may really be disordered, or stable only at another pressure or temperature. The main method is r²SCAN. Every method takes the main one's 0 K lattice. The transport is semiclassical, and the scattering isn't calculated: all states are assumed to have equal paths. It's a mean over three axes at right angles, and has no lab check."], "members": [{"member": "NaHg2 (P6/mmm)", "note": "Its lattice has imaginary harmonic phonons at 295 K in RPBE, of up to 1.8i meV. Whether the real crystal keeps this structure wasn't calculated. In RPBE the program warned that its phonons hadn't converged with their meshes.", "r²SCAN": 1.0, "PBEsol": 1.1, "LAK": 1.0, "HSE06": 1.1, "r²SCAN with spin–orbit coupling": 1.1}, {"member": "CaHg2 (P6/mmm)", "r²SCAN": 1.7, "PBEsol": 1.8, "LAK": 1.7, "HSE06": 1.8, "r²SCAN with spin–orbit coupling": 1.3}, {"member": "SrHg2 (P6/mmm)", "note": "Its lattice has imaginary harmonic phonons at 295 K in r²SCAN and PBEsol, of up to 2.2i meV. Whether the real crystal keeps this structure wasn't calculated. In r²SCAN and PBEsol the program warned that its phonons hadn't converged with their meshes.", "r²SCAN": 1.7, "PBEsol": 1.8, "LAK": 1.7, "HSE06": 1.7, "r²SCAN with spin–orbit coupling": 1.4}], "agreement": {"margin": 0.01, "all methods": {"on_each_member's_sign": {"agree": 3, "disagree": 0}, "on_each_pair's_order": {"agree": 2, "disagree": 1}}, "PBEsol against r²SCAN": {"on_each_member's_sign": {"agree": 3, "disagree": 0}, "on_each_pair's_order": {"agree": 2, "disagree": 0, "too_close_to_tell": 1}, "mean_difference": 0.1, "mean_absolute_difference_as_percent_of_the_mean_size": 6.8, "mean_absolute_difference_in_changes_between_members_as_percent_of_their_mean_size": 0.0}, "LAK against r²SCAN": {"on_each_member's_sign": {"agree": 3, "disagree": 0}, "on_each_pair's_order": {"agree": 2, "disagree": 0, "too_close_to_tell": 1}, "mean_difference": 0.0, "mean_absolute_difference_as_percent_of_the_mean_size": 0.0, "mean_absolute_difference_in_changes_between_members_as_percent_of_their_mean_size": 0.0}, "HSE06 against r²SCAN": {"on_each_member's_sign": {"agree": 3, "disagree": 0}, "on_each_pair's_order": {"agree": 2, "disagree": 0, "too_close_to_tell": 1}, "mean_difference": 0.0667, "mean_absolute_difference_as_percent_of_the_mean_size": 4.5, "mean_absolute_difference_in_changes_between_members_as_percent_of_their_mean_size": 14.3}, "r²SCAN with spin–orbit coupling against r²SCAN": {"on_each_member's_sign": {"agree": 3, "disagree": 0}, "on_each_pair's_order": {"agree": 2, "disagree": 0, "too_close_to_tell": 1}, "mean_difference": -0.2, "mean_absolute_difference_as_percent_of_the_mean_size": 18.2, "mean_absolute_difference_in_changes_between_members_as_percent_of_their_mean_size": 71.4}}}]}